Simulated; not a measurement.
{"formula": "Ca4TiSn3Si4O20", "space_group": "P-1", "property": "relaxed structure and formation energy", "method": {"name": "r²SCAN", "program": "dft", "known_error": "On oxides and halides in our tests, it missed measured formation enthalpies by 0.07 eV per atom and volumes by 1% on average. Its competing phases and elements may have used any of our builds. Put on one zero, their energies agreed within 0.13 meV per atom in nine of ten, but about one magnetic run in fifty ended in another state."}, "notes": ["A learned potential took the relaxation's first steps, and DFT finished it. No distortion of lower symmetry was looked for, except any that an order of spins or orbitals brings, so the crystal may be unstable against one.", "The values with spin–orbit coupling rest on a further run, with no atom moved. All the others leave it out.", "The hull is built from a list of measured and predicted phases of these elements, in the same method. Most of those were relaxed by a learned potential and then loosely by DFT, which in a few left the potential's cell as it was.", "In our tests the cohesive energies of 22 transition metals missed by 0.4 eV per atom on average, and a compound carries its elements' errors in proportion.", "A label such as Ca1 counts that element's sites, in the structure's order.", "Our list of phases has no other structure of this formula, so none was compared.", "The relaxed crystal is itself among the listed phases, one from the Materials Project.", "In a wide-gap oxide of Ti, V, Nb, Ta, Mo or W, the gap in r²SCAN is typically 0 to 15% below the measured edge of absorption, by our tests."], "caution": "Some of these results are doubtful; see the notes after them.", "structure": {"cell": {"a": 6.658, "b": 7.944, "c": 7.902, "alpha": 67.85, "beta": 86.32, "gamma": 86.91}, "sites": [["Ca", "2i", 0.1036, 0.5569, 0.223], ["Ca", "2i", 0.373, 0.9601, 0.2853], ["Ti", "1a", 0, 0, 0], ["Sn", "1h", 0.5, 0.5, 0.5], ["Sn", "2i", 0.2491, 0.7506, 0.7521], ["Si", "2i", 0.1252, 0.1924, 0.5571], ["Si", "2i", 0.3745, 0.3048, 0.9438], ["O", "2i", 0.03, 0.2343, 0.3591], ["O", "2i", 0.0423, 0.8577, 0.2705], ["O", "2i", 0.1196, 0.8013, 0.9593], ["O", "2i", 0.2071, 0.473, 0.9015], ["O", "2i", 0.2135, 0.3899, 0.5326], ["O", "2i", 0.2704, 0.1128, 0.9724], ["O", "2i", 0.2952, 0.0277, 0.5956], ["O", "2i", 0.3768, 0.7119, 0.5386], ["O", "2i", 0.4508, 0.6505, 0.2225], ["O", "2i", 0.472, 0.264, 0.14]], "relaxed_in": "r²SCAN", "before_relaxation": {"source": "a calculated one from the Materials Project", "space_group": "P-1", "cell": {"a": 6.75, "b": 8.004, "c": 8.015, "alpha": 67.87, "beta": 86.64, "gamma": 86.68}, "sites": [["Ca", "2i", 0.1227, 0.5445, 0.2101], ["Ca", "2i", 0.3695, 0.9622, 0.2867], ["Ti", "1a", 0, 0, 0], ["Sn", "1h", 0.5, 0.5, 0.5], ["Sn", "2i", 0.249, 0.7519, 0.7508], ["Si", "2i", 0.1246, 0.1932, 0.5583], ["Si", "2i", 0.3713, 0.3037, 0.9442], ["O", "2i", 0.0316, 0.2284, 0.3606], ["O", "2i", 0.0394, 0.8554, 0.2694], ["O", "2i", 0.1205, 0.8007, 0.959], ["O", "2i", 0.2021, 0.4723, 0.9022], ["O", "2i", 0.2164, 0.3915, 0.5224], ["O", "2i", 0.2697, 0.1101, 0.9777], ["O", "2i", 0.2972, 0.0284, 0.5987], ["O", "2i", 0.3739, 0.7134, 0.5371], ["O", "2i", 0.4552, 0.653, 0.2203], ["O", "2i", 0.4688, 0.269, 0.1394]]}}, "values": {"formation_energy_eV_per_atom": -2.894, "energy_above_hull_meV_per_atom": 1, "cohesive_energy_eV_per_atom": 5.97, "band_gap_eV": 3.77, "density_g_per_cm3": 4.29, "volume_Å3_per_atom": 12.07, "magnetic_order": "none", "formation_energy_with_spin_orbit_eV_per_atom": -2.891, "band_gap_with_spin_orbit_eV": 3.77, "dimensions_of_bonding": 3, "is_polar": false, "nearest_neighbours_Å": {"Si–O": 1.63, "Ti–O": 1.86, "Sn–O": 1.95, "Ca–O": 2.22}, "neighbours": {"Ca1": "8 O (6 at 2.25 to 2.56 and 2 at 2.89 to 2.90 Å)", "Ca2": "9 O (7 at 2.22 to 2.71 and 2 at 3.20 to 3.25 Å) and 1 Si at 3.03 Å [3 more O at 3.70 to 3.78 Å]", "Ti": "6 O (2 at 1.86, 2 at 2.02 and 2 at 2.04 Å) [TiO₆ octahedron, angles 87 to 93°]", "Sn1 and Sn2": "6 O at 1.95 to 2.11 Å [SnO₆ octahedron, angles 84 to 95°]", "Si1 and Si2": "4 O at 1.63 to 1.64 Å [SiO₄ tetrahedron, angles 103 to 115°]", "O1 and O10": "1 Si at 1.63 Å, 1 Sn at 2.07 to 2.08 Å (Si–O–Sn 140°) and 1 Ca at 2.36 to 2.44 Å", "O2": "1 Si at 1.64 Å, 1 Ti at 2.04 Å (Si–O–Ti 128°) and 2 Ca at 2.41 and 2.56 Å", "O3": "1 Ti at 1.86 Å, 1 Sn at 1.97 Å (Ti–O–Sn 137°) and 1 Ca at 2.25 Å", "O4 and O5": "1 Si at 1.64 Å, 1 Sn at 2.10 Å (Si–O–Sn 128 to 136°) and 2 Ca (1 at 2.41 to 2.44 and 1 at 2.89 to 2.90 Å)", "O6": "1 Si at 1.64 Å, 1 Ti at 2.02 Å (Si–O–Ti 142°) and 2 Ca at 2.43 and 3.20 Å", "O7 and O9": "1 Si at 1.63 to 1.64 Å, 1 Sn at 2.10 to 2.11 Å (Si–O–Sn 125 to 126°) and 2 Ca at 2.46 to 2.71 Å", "O8": "2 Sn at 1.95 and 1.96 Å (134° apart) and 1 Ca at 2.22 Å"}, "shortest_distances_of_other_pairs_Å": {"Ti–Si": 3.32, "Sn–Si": 3.33, "Ca–Ti": 3.34, "Ca–Sn": 3.42, "Ti–Sn": 3.56, "Sn–Sn": 3.6, "Ca–Ca": 3.95, "Si–Si": 3.97}, "lowest_mixture_of_other_formulas": [{"formula": "CaSnSiO5", "space_group": "C2/c", "share_of_atoms": 0.75, "formation_energy_eV_per_atom": -2.752, "structure_is_from": "the Materials Project"}, {"formula": "CaTiSiO5", "space_group": "P2_1/c", "share_of_atoms": 0.25, "formation_energy_eV_per_atom": -3.323, "structure_is_from": "the Materials Project"}], "energy_above_that_mixture_meV_per_atom": 1}, "notes_on_the_results": {"notes": ["Through its 8 O, Ca1 shares edges with 3 Ca, 1 Ti, 3 Sn and 2 Si, and corners with 1 Ca, 1 Sn and 3 Si. Through its 9 O, Ca2 shares edges with 3 Ca, 1 Ti, 3 Sn and 3 Si, and corners with 1 Ca, 1 Ti, 1 Sn and 2 Si. Through its 6 O, Ti shares edges with 4 Ca, and corners with 2 Ca, 2 Sn and 4 Si. Through its 6 O, Sn1 shares edges with 4 Ca, and corners with 2 Ca, 2 Sn (Sn–O–Sn 134°) and 4 Si. Through its 6 O, Sn2 shares edges with 4 Ca, and corners with 1 Ca, 1 Ti, 1 Sn (Sn–O–Sn 134°) and 4 Si. Through its 4 O, Si1 shares edges with 3 Ca, and corners with 2 Ca, 1 Ti and 3 Sn. Through its 4 O, Si2 shares edges with 2 Ca, and corners with 3 Ca, 1 Ti and 3 Sn.", "The formation energy is relative to fcc Ca, ω-Ti (lower in r²SCAN than its usual form), grey Sn, diamond Si and O₂ molecules.", "No moments survive from a start with parallel spins.", "Whether the band gap is direct is left open, since the calculated cell is nearly 2 copies of a smaller one, whose bands it folds together."]}, "run_times": {"relaxation_and_ground_state": ["The learned potential PET-MAD, first guess at the structure, which DFT may not use (32 atoms): 18 s on 4 vCPUs (AMD EPYC).", "r²SCAN single point (32 atoms, 24 k-points, spin-polarised): 27 s on 4 vCPUs (Intel Xeon 6975P-C).", "r²SCAN single point (32 atoms, 120 k-points): 3 s on one H100 GPU.", "r²SCAN single point (32 atoms, 3×3×3 k-mesh): 8 s on 16 vCPUs (AMD EPYC).", "r²SCAN relaxation (32 atoms, 24 k-points, 6 steps): 4 s on one H100 GPU.", "r²SCAN single point with band energies, 2 runs (32 atoms, 24 k-points): 11 s (bands at 22 k-points) and 29 s (bands at 113 k-points) on 16 vCPUs (AMD EPYC).", "r²SCAN+SOC single point with band energies (32 atoms, 3×3×3 k-mesh, bands at 14 k-points): 31 s on 16 vCPUs (AMD EPYC).", "Together these used 24 vCPU-minutes and 7 s of an H100."]}}